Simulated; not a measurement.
{"formula": "Ba2ZnIrO6", "space_group": "Fm-3m", "property": "electronic permittivity and Born charges", "method": {"name": "HSE06 perturbation theory, with the ions held, on the structure from r²SCAN, in its magnetic order and averaged over that order's domains", "program": "dft", "known_error": "In our tests of HSE06 on 15 magnetic insulators, beside four in which it gave no value or didn't finish, the electronic permittivity was typically 6% from the measured one, and no crystal's mean error was much over 10%, except in two compounds of Eu, whose values were 20 and 51% too high, but no tested crystal had a moment on a 4d or 5d metal."}, "notes": ["The indices and the reflectance, at normal incidence, hold well below the gap and above the vibrations, and the polarisability is by Clausius and Mossotti's relation.", "Tensors have x along a and y in the plane of a and b, and a Born tensor is that of the atom at its site's listed position, with a row for each direction of the field.", "The structure's stability wasn't tested in HSE06.", "The values leave out spin–orbit coupling.", "The remaining notes are on the crystal's structure and ground state.", "The magnetic orders were compared without spin–orbit coupling, which is strong on Ir, and can change which is lowest.", "r²SCAN can choose the wrong magnetic order, or give one to a crystal that really has none."], "caution": "Some of these results are doubtful; see the notes after them.", "values": {"electronic_permittivity": 5.6, "refractive_index": 2.37, "principal_refractive_indices": [2.367, 2.367, 2.367], "birefringence": 0.0, "reflectance_below_the_gap": 0.165, "electronic_polarisability_Å3_per_formula_unit": 19.2, "electronic_permittivity_tensor": [[5.6, 0, 0], [0, 5.6, 0], [0, 0, 5.6]], "born_charges_e": [{"site": "Ba", "mean": 2.77}, {"site": "Zn", "mean": 3.81}, {"site": "Ir", "mean": 6.35}, {"site": "O", "mean": -2.62, "tensor": [[-4.23, 0, 0], [0, -1.81, 0], [0, 0, -1.81]]}]}, "structure": {"cell": {"a": 8.096}, "sites": [["Ba", "8c", 0.25, 0.25, 0.25], ["Zn", "4a", 0, 0, 0], ["Ir", "4b", 0.5, 0.5, 0.5], ["O", "24e", 0.2602, 0, 0]], "relaxed_in": "r²SCAN", "starting_structure": "a calculated one from the Alexandria database"}, "ground_state": {"method": "r²SCAN", "program": "dft", "energy_above_hull_meV_per_atom": 0, "magnetic_order": "antiferromagnetic"}, "notes_on_the_results": {"notes": ["Where the gap without exact exchange is narrow or closed, as it is here, HSE06's electronic permittivity can be far off.", "The remaining notes are on the crystal's structure and ground state.", "Without a U, the gap in r²SCAN of a compound with moments on an open d shell can be several times too narrow."]}, "run_times": {"this_property": ["HSE06 single point (20 atoms, 36 k-points, spin-polarised): 32 s on 16 vCPUs (Intel Xeon).", "HSE06 DFPT permittivity and Born charges with their ground state (20 atoms, 36 k-points, further k-points of its own for the field's response, spin-polarised): 6.0 min on 32 vCPUs (Intel Xeon).", "Together these used 3.3 vCPU-hours."]}}